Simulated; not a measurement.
{"material": "amorphous LaAlO₃", "defect": "interstitial Na", "method": "These results are calculated by density functional theory, in the hybrid HSE06 unless a key names another functional. The film is modelled by 6 periodic cells, with no surface, which were chosen from 8 for a low energy and a wide gap. First the learned potential PET-MAD-S 1.6 quenched them from the melt at about 60 K/ps, with springs to keep hot anions from pairing. r²SCAN then aged each by keeping whichever of over 100 local disturbances lowered it, and r²SCAN+rVV10 relaxed it to zero stress. Plain r²SCAN then relaxed its atoms once more. Each site is a random hollow of a cell. The film only relaxes about the defect, and isn't melted or annealed with it, so an impurity that was there during growth may be bonded otherwise. The search can move the defect by a bond or more, and to another place at each charge. Our plane-wave PAW DFT code relaxed each charge at fixed volume and spin, first in r²SCAN (500 eV) from distorted starts and from the neighbouring charges' structures, and then in HSE06 (450 eV) from the best of those, at the k-point (¼, ¼, ¼), with Γ too for the band edges. Spin–orbit coupling and zero-point motion are left out. Charged cells have Kumagai and Oba's correction, and vertical levels that of Gake et al., both in our own code, with the film's dielectric constants from perturbation theory in r²SCAN, at Γ in one to three of its cells.", "known_error": "In our tests, mostly on vacancies, H and main-group guests in oxides and nitrides, a site's thermodynamic level in HSE06 moved by 0.05 eV in VASP at the same structures (root mean square), by 0.2 in a cell four times as large, and by 0.2 with 60% more starts, which moved a mean of six sites by 0.1. Most hardly moved, and a few by 1 eV or more. Those starts moved HSE06's vertical levels by 0.4 eV, and formation energies in both HSE06 and r²SCAN by 0.2, apart from two sites in Si₃N₄. Where we compared them, HSE06's gaps of such cells lay from about 1.5 eV under measured ones (SiO₂ and AlN) to about 1 over (Nb₂O₅), so whether a level near an edge is in a real film's gap isn't settled.", "check_against_measurements": "In HSE06, eleven vertical levels in amorphous oxides were 0.9 eV from measured absorption, photoemission and detrapping energies (root mean square), which misses our bar of 0.6, though an absorption also has the attraction that these leave out. The error in a change was 1.2 eV, against 2.1 for predicting none. HSE06's thermodynamic levels in two silicate glasses failed against redox potentials in melts: under 80% of pairs were in order, and changes were worse than predicting none. A melt compensates each charge and these cells don't, and the errors follow the defect's charge, by about 1 eV for each unit.", "definitions": "A level is the Fermi level at which two relaxed charges are equal in energy, whatever barrier lies between them. A vertical level keeps the atoms of its first charge, and has no attraction between electron and hole. Each method's edges are its own highest filled and lowest empty levels of the same cell with nothing added. They can be tail states, and they and the film's own traps can lie on the miscoordinated atoms that a fast quench leaves. U is the level at which a charge gains an electron less that at which it loses one. It is given only at sites where every carrier is on or beside the defect, and the spin on the Na changes in both steps with no bond between anions made or broken, so its mean needn't be the difference of the mean levels. A carrier counts as spread if under about half of it lies in a sphere of 15 atoms' volume. So small a cell can't hold a shallow, hydrogen-like state. A state with no unpaired electron is spin-restricted. Each method has its own state of each charge, which is the lowest that it found, except that one with a spread carrier has to be 0.7 eV lower to count, and one with a carrier trapped elsewhere 0.5 eV. Charges that weren't tried can be lower, as the film itself can trap further carriers. A bond is any contact within 0.45 Å of the covalent radii's sum that no third atom bridges at over 80°. Formation energies have the Fermi level at the method's own valence edge, and exchange atoms with bcc Na. They leave out what the glass itself gained, where undoing the defect shows a gain. If the Na held all the change, its formal valence would be the charge. An atom's spin or share is that in its Voronoi cell.", "charges_tried": ["+1", "0"], "site": "3 of 6", "place_angstrom": [5.24, 3.41, 6.83], "the_host_cells_atoms_by_number_of_bonds_in_r2scan": {"Al": {"4": 19, "5": 2}, "La": {"6": 5, "7": 14, "8": 1, "9": 1}, "O": {"3": 23, "4": 38, "5": 2}}, "structure_before_relaxing_made_from_the_r2scan_host": {"lattice_angstrom": [[11.332, 0.289, -0.009], [0.288, 11.696, -0.043], [-0.014, -0.048, 11.391]], "positions_angstrom": {"Al1": [4.22, 6.89, 7.41], "Al2": [6.36, 9.76, 7.39], "Al3": [9.14, 10.61, 2.64], "Al4": [6.61, 5.69, 11.42], "Al5": [6.02, 2.15, 4.17], "Al6": [5.39, 3.03, 1.18], "Al7": [9.27, 9.07, 5.25], "Al8": [6.73, 0.78, 8.24], "Al9": [10.69, 9.24, 0.41], "Al10": [2.46, 10.74, 2.76], "Al11": [7.41, 11.11, 5.25], "Al12": [1.83, 2.21, 9.28], "Al13": [9.64, 5.77, 4.71], "Al14": [2.27, 3.76, 0.57], "Al15": [2.52, 9.67, 0.08], "Al16": [8.37, 2.14, 6.21], "Al17": [7.69, 10.4, 10.29], "Al18": [0.33, 8.42, 3.4], "Al19": [1.83, 5.72, 2.81], "Al20": [10.42, 1.6, 8.35], "Al21": [4.08, 7.48, 1.73], "La22": [7.16, 7.53, 2.71], "La23": [0.74, 7.24, 6.71], "La24": [10.28, 5.28, 1.05], "La25": [4.07, 8.84, 4.82], "La26": [1.41, 10.44, 8.62], "La27": [11.18, 1.09, 0.65], "La28": [5.16, 8.24, 10.09], "La29": [1.58, 6.44, 10.12], "La30": [5.7, 11.02, 2.06], "La31": [7.32, 6.85, 6.57], "La32": [8.86, 7.44, 9.9], "La33": [4.57, 4.0, 8.62], "La34": [3.71, 0.55, 6.22], "La35": [1.33, 3.65, 6.16], "La36": [4.19, 0.34, 10.24], "La37": [10.05, 4.83, 7.87], "La38": [11.36, 0.13, 5.2], "La39": [4.44, 5.01, 4.81], "La40": [2.5, 2.06, 3.14], "La41": [8.19, 2.7, 10.36], "La42": [8.75, 2.63, 3.09], "O43": [0.9, 5.41, 8.15], "O44": [11.14, 5.66, 5.6], "O45": [5.4, 5.62, 7.05], "O46": [6.68, 6.4, 9.81], "O47": [0.99, 8.23, 8.74], "O48": [1.59, 5.32, 1.06], "O49": [2.4, 3.65, 10.2], "O50": [7.17, 2.9, 5.22], "O51": [5.68, 11.31, 8.11], "O52": [2.44, 10.52, 6.48], "O53": [1.12, 2.66, 1.25], "O54": [5.78, 10.42, 5.69], "O55": [2.11, 4.34, 3.9], "O56": [7.66, 9.73, 2.36], "O57": [4.38, 2.38, 4.61], "O58": [1.89, 9.23, 3.41], "O59": [7.91, 9.44, 6.34], "O60": [3.21, 10.84, 1.17], "O61": [9.77, 1.91, 5.15], "O62": [5.22, 8.37, 7.45], "O63": [3.37, 9.92, 9.95], "O64": [4.96, 8.77, 2.56], "O65": [3.75, 3.53, 1.46], "O66": [8.91, 7.47, 4.58], "O67": [0.89, 0.22, 2.89], "O68": [9.0, 2.55, 7.82], "O69": [10.5, 9.46, 2.22], "O70": [1.67, 1.52, 5.32], "O71": [3.71, 6.55, 9.04], "O72": [6.22, 3.98, 11.37], "O73": [3.38, 6.54, 3.02], "O74": [3.4, 4.09, 6.66], "O75": [10.83, 7.5, 11.33], "O76": [9.23, 0.47, 2.06], "O77": [9.17, 9.74, -0.37], "O78": [10.13, 1.41, 10.04], "O79": [1.7, 0.75, 10.23], "O80": [11.07, 11.86, 7.42], "O81": [11.04, 9.12, 5.07], "O82": [8.59, 5.1, 5.97], "O83": [5.89, 6.99, 4.61], "O84": [8.08, 6.33, 0.85], "O85": [9.42, 4.93, 10.08], "O86": [7.49, 0.6, 6.64], "O87": [9.46, 3.07, 0.93], "O88": [0.76, 9.86, 11.37], "O89": [0.43, 2.48, 8.23], "O90": [7.25, 9.23, 8.97], "O91": [6.58, 0.5, 3.95], "O92": [6.18, 2.37, 8.69], "O93": [3.1, 7.04, 6.08], "O94": [3.8, 11.29, 3.76], "O95": [7.56, 0.32, 9.71], "O96": [3.06, 8.03, 0.41], "O97": [5.42, 6.73, 0.87], "O98": [9.02, 10.65, 4.44], "O99": [5.25, 1.35, 0.69], "O100": [0.45, 6.73, 3.13], "O101": [9.46, 4.92, 3.2], "O102": [3.29, 1.79, 8.36], "O103": [9.52, 7.13, 7.76], "O104": [6.15, 10.3, -0.23], "O105": [6.32, 3.06, 2.68], "Na106": [5.24, 3.41, 6.83]}}, "gap_in_hse06_ev": 5.32, "gap_in_r2scan_ev": 4.25, "levels": [{"charges": "+1/0", "above_valence_edge_in_hse06_ev": 4.86, "below_conduction_edge_in_hse06_ev": 0.46, "above_valence_edge_in_r2scan_ev": 3.97}], "states_in_hse06": [{"charge": "+1", "unpaired_electrons": 0, "lowest_of_the_charges_tried_at_fermi_levels": "below 4.86 eV", "formation_energy_in_r2scan_ev": -3.19, "correction_included_in_hse06_ev": 0.2, "bonds_of_the_added_Na": "O at 2.15, O at 2.20, O at 2.24, O at 2.28, O at 2.64 Å", "unpaired_electrons_tried_in_either_method": [0], "starts": {"HSE06": 1, "r²SCAN": 8}, "largest_force_ev_per_angstrom": 0.028, "relaxed_positions_of_atoms_that_moved_over_0.15_angstrom": {"Al16": [8.61, 1.83, 6.13], "La31": [7.32, 7.0, 6.56], "La33": [4.41, 4.0, 8.69], "La38": [11.56, 0.05, 5.18], "O50": [7.42, 2.68, 5.15], "O53": [1.27, 2.55, 1.26], "O57": [4.52, 2.48, 4.69], "O61": [9.97, 1.77, 5.06], "O92": [6.22, 2.49, 8.5], "O105": [6.44, 2.94, 2.64], "Na106": [6.95, 3.86, 6.89]}}, {"charge": "0", "unpaired_electrons": 1, "carriers": "on or beside the defect", "lowest_of_the_charges_tried_at_fermi_levels": "above 4.86 eV", "formation_energy_in_r2scan_ev": 0.78, "bonds_of_the_added_Na": "O at 2.19, O at 2.23, O at 2.27, O at 2.33, O at 2.57 Å", "atoms_with_most_spin": [{"atom": "La37", "spin": 0.2, "from_the_added_atom_angstrom": 3.3, "bonds": "O at 2.33, O at 2.39, O at 2.43, O at 2.47, O at 2.55, O at 2.59, O at 2.75 Å"}, {"atom": "Na106", "spin": 0.15}, {"atom": "La31", "spin": 0.11, "from_the_added_atom_angstrom": 3.1, "bonds": "O at 2.25, O at 2.39, O at 2.47, O at 2.53, O at 2.54, O at 2.64, O at 2.71 Å"}], "other_minima": [{"uncorrected_energy_over_this_in_hse06_ev": -0.3, "unpaired_electrons": 1, "carriers": "some trapped elsewhere in the film"}], "unpaired_electrons_tried_in_either_method": [1], "starts": {"HSE06": 2, "r²SCAN": 23}, "largest_force_ev_per_angstrom": 0.018, "relaxed_positions_of_atoms_that_moved_over_0.15_angstrom": {"Al16": [8.58, 1.81, 6.11], "La38": [11.54, 0.05, 5.18], "La41": [8.27, 2.82, 10.31], "O46": [6.69, 6.53, 9.98], "O50": [7.38, 2.69, 5.17], "O61": [9.93, 1.73, 5.03], "O68": [9.07, 2.5, 7.67], "O85": [9.68, 5.02, 10.14], "O86": [7.54, 0.45, 6.66], "O92": [6.19, 2.43, 8.49], "O103": [9.61, 7.24, 7.67], "Na106": [7.03, 3.88, 6.97]}}]}